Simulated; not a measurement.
{"formula": "Tl6NpCl12", "space_group": "P-1", "property": "electric field gradients and quadrupole couplings", "method": {"name": "r²SCAN+U (U = 1 eV on Np)", "program": "dft", "known_error": "In our tests on 74 crystals, none a known magnet or with a U, 83 quadrupole couplings lay typically 10% from the measured ones, but small ones can be far off, and in four salts with nearly degenerate d orbitals Fe's Mössbauer splittings were mostly 1.6 to 3 times too large."}, "notes": ["The gradients are for atoms at rest. Vzz is the tensor's principal value of largest size. A coupling is the size of eQVzz/h, for the isotope's tabulated quadrupole moment Q (Stone, IAEA, INDC(NDS)-0833, 2021). A site's number counts its element's sites in the structure's order.", "Spin–orbit coupling is left out, which can move the gradients at and beside Tl and Np. In our tests it moved some heavy elements' by next to nothing, and Bi's in Bi₂Se₃ by over half.", "The gradients are those of the magnetic state, whose order, uneven filling of the orbitals or slight distortion can give a site a gradient or an asymmetry that the structure's symmetry forbids. Where it makes a site's atoms differ, the largest is given. An NQR line leaves out the hyperfine field of that order, which would split it.", "The remaining notes are on the crystal's structure and ground state.", "The ground state's moments on neptunium are the spins alone, without the orbital moments that spin–orbit coupling brings. The real moments on neptunium, and their order, may be quite different, or they may vanish.", "r²SCAN+U can choose the wrong magnetic order, or give one to a crystal that really has none."], "caution": "Some of these results are doubtful; see the notes after them.", "structure": {"cell": {"a": 8.569, "b": 8.768, "c": 17.839, "alpha": 96.44, "beta": 101.09, "gamma": 99.44}, "sites": [["Tl", "2i", 0.1257, 0.3162, 0.3014], ["Tl", "2i", 0.1722, 0.2978, 0.7903], ["Tl", "2i", 0.3016, 0.6369, 0.0695], ["Tl", "2i", 0.3435, 0.6247, 0.5657], ["Tl", "2i", 0.364, 0.8717, 0.347], ["Tl", "2i", 0.3687, 0.8083, 0.8284], ["Np", "1a", 0, 0, 0], ["Np", "1b", 0, 0, 0.5], ["Cl", "2i", 0.0043, 0.0654, 0.6502], ["Cl", "2i", 0.0378, 0.3018, 0.0352], ["Cl", "2i", 0.0569, 0.2924, 0.4821], ["Cl", "2i", 0.0576, 0.0267, 0.8605], ["Cl", "2i", 0.1021, 0.6479, 0.2027], ["Cl", "2i", 0.2087, 0.4982, 0.7006], ["Cl", "2i", 0.3081, 0.9947, 0.5248], ["Cl", "2i", 0.3086, 0.0016, 0.048], ["Cl", "2i", 0.3448, 0.4784, 0.9116], ["Cl", "2i", 0.3845, 0.5521, 0.3992], ["Cl", "2i", 0.3992, 0.1586, 0.7788], ["Cl", "2i", 0.4126, 0.1816, 0.2764]], "relaxed_in": "r²SCAN+U (U = 1 eV on Np)", "starting_structure": "a calculated one from the Alexandria database"}, "values": {"sites": {"Tl1": {"Vzz_1e21_V_per_m2": 16.4, "asymmetry": 0.69}, "Tl2": {"Vzz_1e21_V_per_m2": -21.0, "asymmetry": 0.41}, "Tl3": {"Vzz_1e21_V_per_m2": 5.16, "asymmetry": 0.92}, "Tl4": {"Vzz_1e21_V_per_m2": 10.5, "asymmetry": 0.22}, "Tl5": {"Vzz_1e21_V_per_m2": -11.8, "asymmetry": 0.34}, "Tl6": {"Vzz_1e21_V_per_m2": -15.6, "asymmetry": 0.6}, "Np1": {"Vzz_1e21_V_per_m2": null}, "Np2": {"Vzz_1e21_V_per_m2": null}, "Cl1": {"Vzz_1e21_V_per_m2": 6.99, "asymmetry": 0.29, "Vzz_axis": "at 16° to its shortest bond (to Np)", "isotope": "35Cl", "quadrupole_coupling_size_MHz": 13.8, "highest_NQR_line_MHz": 7.01}, "Cl2": {"Vzz_1e21_V_per_m2": 4.87, "asymmetry": 0.54, "Vzz_axis": "towards a neighbouring Np", "isotope": "35Cl", "quadrupole_coupling_size_MHz": 9.62, "highest_NQR_line_MHz": 5.04}, "Cl3": {"Vzz_1e21_V_per_m2": 4.69, "asymmetry": 0.16, "Vzz_axis": "towards a neighbouring Np", "isotope": "35Cl", "quadrupole_coupling_size_MHz": 9.27, "highest_NQR_line_MHz": 4.65}, "Cl4": {"Vzz_1e21_V_per_m2": 7.65, "asymmetry": 0.61, "Vzz_axis": "at 25° to its shortest bond (to Np)", "isotope": "35Cl", "quadrupole_coupling_size_MHz": 15.1, "highest_NQR_line_MHz": 8.02}, "Cl5": {"Vzz_1e21_V_per_m2": 19.8, "asymmetry": 0.08, "Vzz_axis": "towards a neighbouring Tl", "isotope": "35Cl", "quadrupole_coupling_size_MHz": 39.1, "highest_NQR_line_MHz": 19.6}, "Cl6": {"Vzz_1e21_V_per_m2": 16.7, "asymmetry": 0.15, "Vzz_axis": "towards a neighbouring Tl", "isotope": "35Cl", "quadrupole_coupling_size_MHz": 33.0, "highest_NQR_line_MHz": 16.6}, "Cl7": {"Vzz_1e21_V_per_m2": 4.59, "asymmetry": 0.4, "Vzz_axis": "towards a neighbouring Np", "isotope": "35Cl", "quadrupole_coupling_size_MHz": 9.07, "highest_NQR_line_MHz": 4.65}, "Cl8": {"Vzz_1e21_V_per_m2": 5.12, "asymmetry": 0.63, "Vzz_axis": "towards a neighbouring Np", "isotope": "35Cl", "quadrupole_coupling_size_MHz": 10.1, "highest_NQR_line_MHz": 5.38}, "Cl9": {"Vzz_1e21_V_per_m2": 13.8, "asymmetry": 0.05, "Vzz_axis": "towards a neighbouring Tl", "isotope": "35Cl", "quadrupole_coupling_size_MHz": 27.3, "highest_NQR_line_MHz": 13.6}, "Cl10": {"Vzz_1e21_V_per_m2": -2.45, "asymmetry": 0.5, "Vzz_axis": "at 84° to its shortest bond (to Tl)", "isotope": "35Cl", "quadrupole_coupling_size_MHz": 4.85, "highest_NQR_line_MHz": 2.53}, "Cl11": {"Vzz_1e21_V_per_m2": 20.0, "asymmetry": 0.06, "Vzz_axis": "towards a neighbouring Tl", "isotope": "35Cl", "quadrupole_coupling_size_MHz": 39.4, "highest_NQR_line_MHz": 19.7}, "Cl12": {"Vzz_1e21_V_per_m2": 4.65, "asymmetry": 0.67, "Vzz_axis": "towards a neighbouring Tl", "isotope": "35Cl", "quadrupole_coupling_size_MHz": 9.19, "highest_NQR_line_MHz": 4.93}}}, "ground_state": {"method": "r²SCAN+U", "program": "dft", "energy_above_hull_meV_per_atom": 43, "magnetic_order": "ferrimagnetic", "kind_of_order_is_decided_in_this_method": false}, "notes_on_the_results": {"notes": ["In 10²¹ V/m², Vzz comes out as −10.9 (asymmetry 0.78) at Np1 and +16.5 (asymmetry 0.17) at Np2. That isn't given as a value, since the f shell may be partly filled, and this calculation can't be relied on for which of its orbitals are filled.", "By Löwdin's projections, Cl11's p orbital along the axis of Vzz holds 1.57 electrons, and the two across it 1.90 each on average; Cl5's p orbital along the axis of Vzz holds 1.58 electrons, and the two across it 1.90 each on average; Cl6's p orbital along the axis of Vzz holds 1.61 electrons, and the two across it 1.90 each on average. These counts move charge from anions to cations, so they compare only between sites with like neighbours, and to about 0.03 electron. In our tests such counts followed large changes of a gradient, but not always those of about 10%.", "We haven't compared a gradient at Tl1, Tl2, Tl3, Tl4, Tl5 and Tl6 with measurement, so the known error doesn't cover it.", "Where the asymmetry is near 1, Vzz's sign and axis say little.", "The remaining notes are on the crystal's structure and ground state.", "The crystal's relaxation began in space group R-3 with 19 atoms in the primitive cell, and didn't keep that symmetry.", "The magnetic order is undecided, since the states that were compared may fill their orbitals differently. Its opposed Np moments are equal, as in an antiferromagnet, and it counts as ferrimagnetic only because no symmetry relates their sites.", "Against the structure on which the magnetic orders were first compared, the lowest one's relaxation strains the crystal by up to 6.5% and shifts atoms by up to 1.17 Å.", "Relaxed from the crystal's structure, a start with parallel spins ends as low or lower, so the magnetic order is in doubt.", "The electrons with a U may settle in several states, and this is the lowest that a search found in this cell. An order of f orbitals can distort a crystal far more here than it really does."]}, "run_times": {"this_property": ["r²SCAN+U single point with electric field gradients (38 atoms, 36 k-points, spin-polarised): 5.5 min on 16 vCPUs (Intel Xeon).", "r²SCAN+U single point (38 atoms, 36 k-points, spin-polarised): 6.1 min on 16 vCPUs (Intel Xeon).", "Together these used 3.1 vCPU-hours."]}}